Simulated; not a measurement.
{"material": "amorphous SiO₂/largely crystalline HfO₂ with an oxide layer of 75% Ga and 25% Sm", "family": "dipole layers between amorphous silica and largely crystalline hafnia", "design": {"dopant": "Ga", "codopant": "Sm", "share": 25}, "added_cations_1e14_per_cm2": {"Ga": 5.44, "Sm": 1.81}, "method": "Learned potentials made this structure. NEP89 quenched the two films, and PET-MAD relaxed them, and then, with every mass set to 25 u, melted the middle of the stack at 5000 K, held it at 3200 K for 4.5 ps, cooled it to 1400 K in 9 ps and then to 100 K, and relaxed it. r²SCAN in our DFT code at 500 eV (PAW, Γ point, dipole correction) then relaxed it for up to 12 steps, towards 0.12 eV/Å. Atoms tagged 0 stayed where the potentials put them, and those tagged 2 moved as one body. The undoped stacks' and crystalline oxides' values were calculated beforehand in our DFT code, with the same PAW files. A threshold shift is the vacuum step of a blank, which is the same stack with a layer of HfO₂, less this stack's. The learned potential is poor for open 4f shells, so it melted Y in place of Sm, and only the DFT relaxation tells the two apart. There Sm is trivalent, with its 4f electrons held in the core, so their levels are left out of the gap.", "check_against_measurements": "This method missed its check: for six elements, differences between mean shifts were 0.32 V off, where 0.25 was allowed and predicting no change gives 0.44. That supports a large change's direction, and not its size. The other quantities are unchecked. No measured shift was compared for Ga. No measured shift was compared for Sm.", "limits": "There is no silicon channel, gate metal or fixed charge, and the layer was put at the interface by hand. The potentials have no explicit long-range electrostatics. PET-MAD's energies favour large dipoles more than r²SCAN's do, so it probably exaggerates differences between layers. The slab's free faces can set its gap. The melt's height is fixed by an assumed volume for each oxide, which the added thickness mostly repeats.", "note": "This is one small glass. Its step scatters from glass to glass by 0.6 to 1.2 V, depending on the layer, so only the mean of many is a prediction. A state's shares are as our DFT code divides it among the atoms, and another division would give other shares.", "caution": "Some of these results are doubtful; see the notes after them.", "zero_of_the_shifts": "The blank only adds HfO₂ to HfO₂, which should shift nothing, yet its vacuum step lies 0.26 ± 0.05 V from that of the stack with no layer, for an unknown cause. So the zero of these shifts is unsure by about that much, and those from the blank were mostly more negative than the measured ones. This layer's mean shift is negative from the blank and positive from the stack with no layer, so the calculation doesn't show which way it moves a threshold.", "threshold_shift_of_all_cells_V": {"mean": -0.118, "standard_error": 0.086, "cells": 127, "mean_from_the_stack_with_no_layer": 0.145}, "r2SCAN": {"vacuum_step_hafnia_less_silica_eV": 0.897, "slab_gap_eV": 2.412, "highest_filled_state_shares": {"Si": 0.0, "O": 0.96, "Hf": 0.04, "Ga": 0.0, "Sm": 0.0}, "lowest_empty_state_shares": {"Si": 0.43, "O": 0.56, "Hf": 0.0, "Ga": 0.0, "Sm": 0.0}, "threshold_shift_V": -2.497, "largest_force_left_eV_per_angstrom": 0.081, "dopants": {"Ga": {"effective_coordination_number": 4.41, "oxygen_bond_angstrom": 1.89, "share_of_its_oxygens_on_Si": 0.35, "share_of_its_oxygens_on_Hf": 0.61}, "Sm": {"effective_coordination_number": 4.97, "oxygen_bond_angstrom": 2.303, "share_of_its_oxygens_on_Si": 0.58, "share_of_its_oxygens_on_Hf": 0.33}}, "Si_O_Si_bridges": 42, "oxygens_on_one_Si": 11, "O_O_bonds": 0}, "structure_from_the_learned_potentials": {"cell_angstrom": [10.5, 10.5, 29.0], "elements": "Si Si Si Si O Si O O O O O O O O Si O Si O O O O Si Si O Si O Si Si O Si O Si O O Si O O Si Si O Si O O O Si O Si O O O O O O O O Si O O O Si O O O O O O Si O O O Si O O O O Hf Hf Hf O O Hf O Hf O Hf O O Hf O O Hf Hf O O Hf Hf O O Hf Hf O O O O Hf O O Hf O Hf O O Hf O O O O O O O Hf O O O O Hf Hf O O O O O Hf Hf O O O O O O O O Hf Hf O Ga O O O Ga O O Ga O O O Sm Ga Sm O O Ga Ga O", "tags": "10110101010010101001100110010000001010010001110011011111001011010101111012222222211112211112212111111122111221212121221211121121221112221212222211111111111111111111", "positions_angstrom": [[5.337, 1.276, 11.174], [0.029, 0.477, 6.43], [4.96, 1.624, 14.371], [1.339, 1.053, 10.064], [0.359, 4.674, 5.791], [9.49, 2.591, 11.076], [9.82, 3.483, 7.813], [9.172, 1.166, 11.864], [0.684, 6.24, 8.001], [6.9, 1.13, 10.819], [0.181, 1.954, 5.779], [3.672, 9.9, 8.082], [10.327, 7.364, 10.45], [10.15, 7.222, 5.802], [4.409, 3.914, 9.728], [7.643, 7.976, 5.88], [10.062, 6.598, 9.101], [6.54, 6.491, 7.678], [8.519, 3.264, 5.51], [4.677, 10.48, 10.439], [1.421, 8.38, 12.382], [5.299, 6.483, 8.69], [2.772, 0.63, 7.481], [4.376, 4.498, 12.718], [7.97, 0.093, 11.377], [7.267, 3.893, 7.732], [9.726, 9.904, 8.951], [2.95, 4.79, 12.042], [4.418, 3.445, 8.181], [9.18, 8.419, 6.306], [9.658, 9.838, 5.631], [4.358, 3.107, 6.611], [4.987, 6.878, 5.599], [2.139, 1.494, 8.709], [0.246, 3.782, 13.525], [1.559, 10.446, 6.639], [4.064, 8.54, 12.723], [0.732, 6.16, 6.371], [6.57, 6.749, 6.09], [5.255, 8.03, 9.264], [3.713, 6.039, 6.262], [9.44, 8.628, 7.926], [3.912, 6.239, 7.866], [5.024, 2.668, 10.477], [4.174, 9.25, 9.512], [2.753, 6.362, 11.798], [8.556, 4.02, 8.687], [9.779, 0.637, 7.875], [5.046, 1.48, 12.749], [9.923, 4.559, 14.684], [2.232, 6.563, 5.869], [0.238, 2.248, 10.141], [5.342, 5.288, 9.78], [9.793, 6.569, 12.942], [8.39, 3.254, 10.081], [10.419, 7.775, 12.148], [7.074, 5.351, 5.439], [8.817, 5.601, 9.01], [0.327, 2.315, 14.317], [9.993, 3.36, 6.202], [9.798, 3.667, 12.209], [1.974, 0.889, 11.512], [3.708, 4.437, 5.914], [0.621, 10.07, 9.728], [3.584, 1.677, 6.522], [1.708, 4.242, 12.969], [7.146, 3.866, 6.108], [2.992, 4.194, 10.501], [2.957, 8.515, 10.286], [8.538, 9.818, 10.034], [2.909, 7.959, 11.817], [5.812, 2.971, 5.877], [8.994, 2.634, 19.085], [0.73, 6.511, 23.508], [7.734, 6.511, 23.501], [4.233, 10.392, 22.03], [5.983, 2.557, 23.131], [7.733, 10.394, 22.032], [5.983, 4.027, 21.738], [9.485, 6.556, 21.545], [9.482, 2.556, 23.137], [2.332, 10.453, 17.58], [5.92, 9.311, 18.734], [4.888, 5.239, 17.291], [0.562, 9.61, 16.929], [5.984, 6.555, 21.545], [9.484, 4.028, 21.747], [3.657, 6.895, 16.819], [9.729, 9.188, 12.625], [2.232, 5.443, 17.483], [8.386, 7.616, 17.643], [7.734, 5.142, 22.028], [7.729, 3.704, 23.558], [0.851, 4.802, 19.947], [0.733, 5.144, 22.033], [6.515, 4.116, 16.638], [7.859, 2.43, 16.25], [7.109, 7.769, 19.249], [9.818, 2.712, 16.219], [2.56, 1.028, 19.344], [10.27, 1.086, 17.282], [3.449, 1.208, 14.803], [2.48, 1.308, 21.548], [2.482, 9.28, 21.747], [9.429, 0.75, 19.271], [0.764, 0.173, 19.894], [4.444, 10.498, 19.777], [0.731, 10.394, 22.034], [5.985, 1.304, 21.548], [5.974, 5.944, 19.134], [2.479, 6.558, 21.55], [6.949, 9.087, 16.962], [4.233, 5.143, 22.029], [7.702, 5.178, 19.98], [4.235, 6.509, 23.503], [9.478, 9.311, 18.133], [9.482, 9.279, 21.742], [4.234, 3.702, 23.556], [6.03, 0.778, 17.783], [5.984, 9.276, 21.741], [5.851, 1.875, 19.475], [7.522, 0.137, 19.818], [10.139, 4.334, 17.295], [0.732, 1.262, 23.508], [6.369, 3.521, 18.54], [9.474, 4.583, 19.274], [2.483, 2.556, 23.134], [4.056, 8.813, 15.967], [7.731, 8.953, 23.558], [0.73, 8.954, 23.559], [8.826, 10.346, 15.293], [9.832, 6.544, 18.58], [2.608, 4.271, 19.122], [2.482, 7.807, 23.135], [4.234, 8.951, 23.557], [0.733, 3.704, 23.561], [7.245, 9.786, 12.559], [7.733, 1.262, 23.507], [4.25, 5.214, 19.921], [4.232, 1.26, 23.502], [2.483, 4.029, 21.744], [9.482, 1.307, 21.551], [5.983, 7.805, 23.131], [9.482, 7.806, 23.131], [1.709, 2.596, 18.572], [7.237, 0.44, 16.271], [7.09, 5.028, 14.74], [1.589, 7.806, 16.953], [4.717, 7.654, 18.38], [0.49, 6.216, 17.143], [7.52, 7.664, 14.311], [4.514, 6.465, 14.958], [8.722, 6.141, 14.511], [3.993, 2.564, 19.503], [9.591, 7.01, 15.99], [1.328, 9.973, 15.104], [0.793, 0.331, 13.215], [5.283, 4.95, 14.187], [5.436, 8.508, 14.313], [7.367, 5.792, 17.43], [5.3, 3.126, 15.028], [3.054, 10.306, 15.855], [8.378, 9.222, 13.941], [5.942, 0.42, 14.924]]}, "structure_after_r2SCAN": {"cell_angstrom": [10.5, 10.5, 29.0], "elements": "Si Si Si Si O Si O O O O O O O O Si O Si O O O O Si Si O Si O Si Si O Si O Si O O Si O O Si Si O Si O O O Si O Si O O O O O O O O Si O O O Si O O O O O O Si O O O Si O O O O Hf Hf Hf O O Hf O Hf O Hf O O Hf O O Hf Hf O O Hf Hf O O Hf Hf O O O O Hf O O Hf O Hf O O Hf O O O O O O O Hf O O O O Hf Hf O O O O O Hf Hf O O O O O O O O Hf Hf O Ga O O O Ga O O Ga O O O Sm Ga Sm O O Ga Ga O", "tags": "10110101010010101001100110010000001010010001110011011111001011010101111012222222211112211112212111111122111221212121221211121121221112221212222211111111111111111111", "positions_angstrom": [[5.359, 1.21, 11.062], [0.029, 0.477, 6.43], [5.199, 1.52, 14.255], [1.33, 1.023, 10.061], [0.359, 4.674, 5.791], [9.49, 2.52, 11.068], [9.82, 3.483, 7.813], [9.068, 1.116, 11.815], [0.684, 6.24, 8.001], [6.869, 0.911, 10.618], [0.181, 1.954, 5.779], [3.672, 9.9, 8.082], [10.406, 7.38, 10.358], [10.15, 7.222, 5.802], [4.475, 3.88, 9.726], [7.643, 7.976, 5.88], [10.045, 6.613, 9.056], [6.54, 6.491, 7.678], [8.519, 3.264, 5.51], [4.544, 10.465, 10.418], [1.526, 8.282, 12.342], [5.299, 6.483, 8.69], [2.772, 0.63, 7.481], [4.535, 4.447, 12.559], [7.96, -0.012, 11.311], [7.267, 3.893, 7.732], [9.726, 9.904, 8.951], [3.057, 4.688, 11.994], [4.418, 3.445, 8.181], [9.18, 8.419, 6.306], [9.658, 9.838, 5.631], [4.358, 3.107, 6.611], [4.987, 6.878, 5.599], [2.139, 1.494, 8.709], [0.435, 3.647, 13.522], [1.559, 10.446, 6.639], [4.194, 8.391, 12.446], [0.732, 6.16, 6.371], [6.57, 6.749, 6.09], [5.271, 8.032, 9.254], [3.713, 6.039, 6.262], [9.44, 8.628, 7.926], [3.912, 6.239, 7.866], [5.187, 2.644, 10.398], [4.139, 9.208, 9.49], [2.764, 6.233, 11.672], [8.556, 4.02, 8.687], [9.779, 0.637, 7.875], [5.165, 1.405, 12.636], [10.14, 4.491, 14.614], [2.232, 6.563, 5.869], [0.165, 2.147, 10.057], [5.361, 5.284, 9.771], [9.965, 6.426, 12.754], [8.406, 3.276, 10.102], [10.539, 7.685, 12.027], [7.074, 5.351, 5.439], [8.817, 5.601, 9.01], [0.588, 2.228, 14.36], [9.993, 3.36, 6.202], [9.976, 3.496, 12.216], [1.933, 0.88, 11.515], [3.708, 4.437, 5.914], [0.644, 10.037, 9.68], [3.584, 1.677, 6.522], [1.889, 4.12, 12.966], [7.146, 3.866, 6.108], [3.044, 4.051, 10.469], [2.91, 8.391, 10.148], [8.553, 9.709, 9.997], [2.949, 7.822, 11.681], [5.812, 2.971, 5.877], [9.609, 2.436, 18.58], [1.216, 6.207, 23.217], [8.22, 6.206, 23.21], [4.719, 10.088, 21.739], [6.468, 2.252, 22.84], [8.219, 10.09, 21.741], [6.468, 3.723, 21.447], [9.971, 6.251, 21.254], [9.968, 2.252, 22.846], [2.951, 10.189, 17.464], [6.354, 9.108, 18.448], [5.324, 5.032, 17.034], [1.182, 9.316, 17.027], [6.47, 6.25, 21.254], [9.969, 3.723, 21.456], [4.089, 6.683, 16.604], [9.803, 9.082, 12.412], [2.701, 5.184, 17.181], [8.84, 7.442, 17.418], [8.219, 4.837, 21.737], [8.215, 3.4, 23.267], [1.359, 4.552, 19.663], [1.219, 4.839, 21.742], [6.933, 3.953, 16.39], [8.24, 2.254, 16.058], [7.55, 7.576, 18.995], [10.2, 2.472, 16.32], [3.072, 0.834, 19.129], [10.725, 0.72, 17.053], [3.711, 1.136, 14.759], [2.965, 1.003, 21.257], [2.968, 8.976, 21.456], [9.899, 0.505, 19.026], [1.256, -0.126, 19.563], [4.928, 10.267, 19.533], [1.217, 10.09, 21.743], [6.47, 1.0, 21.257], [6.441, 5.733, 18.899], [2.965, 6.254, 21.259], [7.474, 8.975, 16.718], [4.719, 4.838, 21.738], [8.172, 4.93, 19.702], [4.72, 6.204, 23.212], [9.951, 9.064, 18.008], [9.968, 8.974, 21.451], [4.719, 3.397, 23.265], [6.403, 0.601, 17.53], [6.469, 8.972, 21.45], [6.316, 1.674, 19.223], [7.989, -0.053, 19.518], [10.67, 4.224, 17.088], [1.218, 0.957, 23.218], [6.827, 3.322, 18.292], [9.975, 4.448, 19.027], [2.968, 2.252, 22.843], [4.476, 8.642, 15.798], [8.217, 8.648, 23.267], [1.215, 8.65, 23.268], [9.1, 10.396, 14.857], [10.307, 6.368, 18.342], [3.097, 4.032, 18.804], [2.967, 7.502, 22.844], [4.719, 8.647, 23.266], [1.219, 3.4, 23.27], [7.289, 9.601, 12.459], [8.219, 0.957, 23.216], [4.723, 4.97, 19.635], [4.718, 0.955, 23.212], [2.969, 3.724, 21.454], [9.968, 1.003, 21.26], [6.469, 7.5, 22.84], [9.968, 7.501, 22.84], [2.213, 2.345, 18.228], [7.595, 0.346, 16.01], [7.374, 4.875, 14.478], [2.088, 7.519, 16.786], [5.184, 7.436, 18.139], [0.929, 5.99, 16.858], [7.808, 7.492, 14.186], [4.808, 6.304, 14.713], [9.004, 6.002, 14.364], [4.47, 2.357, 19.278], [10.023, 6.911, 15.76], [1.704, 9.718, 15.118], [0.828, 0.176, 13.344], [5.566, 4.784, 13.991], [5.699, 8.367, 13.989], [7.834, 5.6, 17.162], [5.604, 3.01, 14.838], [3.472, 10.127, 15.681], [8.559, 9.072, 13.789], [6.204, 0.331, 14.747]]}, "notes_on_the_results": {"known_limit": "Where our DFT code holds a lanthanide's 4f shell in the core, it uses pslibrary's PAW files with an added f projector. That projector was set by agreement with VASP, so a repeat in VASP isn't wholly independent. "}, "run_times": ["melt and quench of 2 cells with the learned potential PET-MAD, 64 runs (164 atoms): 2,119 to 5,181 s each on 4 vCPUs (AMD EPYC, Intel Xeon).", "r²SCAN relaxation in our DFT code, 128 runs (164 atoms): 123 to 855 s each on 16 vCPUs (AMD EPYC, Intel Xeon).", "HSE06 single point in our DFT code, 4 runs (164 atoms): 440 to 937 s each on 16 vCPUs (AMD EPYC, Intel Xeon)."]}